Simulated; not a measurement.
{"formula": "C8H16Br4S4Sn", "space_group": "Cmcm", "property": "electric field gradients and quadrupole couplings", "method": {"name": "r²SCAN+rVV10", "program": "dft", "known_error": "In our tests on 74 crystals, 83 quadrupole couplings of various elements lay typically 10% from the measured ones, and within 25% four times in five, though small ones can be far off."}, "notes": ["The gradients are for atoms at rest. Vzz is the tensor's principal value of largest size. A coupling is the size of eQVzz/h, for the isotope's tabulated quadrupole moment Q (Stone, IAEA, INDC(NDS)-0833, 2021). A site's number counts its element's sites in the structure's order.", "Spin–orbit coupling is left out, which can move the gradients at and beside Sn. In our tests it moved some heavy elements' by next to nothing, and Bi's in Bi₂Se₃ by over half.", "Our tests had no ²H. Where water or a CH₃, NH₃ or NH₄ group turns, a measured coupling is an average, and can be far smaller.", "The remaining notes are on the crystal's structure and ground state.", "The gap in r²SCAN+rVV10 is typically 20 to 30% too narrow, by our tests."], "structure": {"cell": {"a": 10.409, "b": 8.248, "c": 19.644}, "sites": [["Sn", "4c", 0, 0.1783, 0.25], ["C", "16h", 0.134, 0.4029, 0.1046], ["C", "16h", 0.1769, 0.4467, 0.566], ["H", "16h", 0.0982, 0.3798, 0.5425], ["H", "16h", 0.1055, 0.3036, 0.0711], ["H", "16h", 0.2125, 0.3623, 0.1371], ["H", "16h", 0.2248, 0.3642, 0.6009], ["S", "8e", 0.2085, 0, 0], ["S", "8f", 0, 0.4414, 0.162], ["Br", "8f", 0, 0.017, 0.648], ["Br", "8g", 0.2484, 0.1958, 0.25]], "relaxed_in": "r²SCAN+rVV10", "starting_structure": "a measured one from the Crystallography Open Database"}, "values": {"sites": {"Sn": {"Vzz_1e21_V_per_m2": 4.97, "asymmetry": 0.79}, "C1": {"Vzz_1e21_V_per_m2": 3.22, "asymmetry": 0.38}, "C2": {"Vzz_1e21_V_per_m2": 2.28, "asymmetry": 0.63}, "H1": {"Vzz_1e21_V_per_m2": 2.79, "asymmetry": 0.04, "isotope": "2H", "quadrupole_coupling_size_MHz": 0.193, "highest_NQR_line_MHz": 0.147}, "H2": {"Vzz_1e21_V_per_m2": 2.68, "asymmetry": 0.03, "isotope": "2H", "quadrupole_coupling_size_MHz": 0.185, "highest_NQR_line_MHz": 0.14}, "H3": {"Vzz_1e21_V_per_m2": 2.64, "asymmetry": 0.03, "isotope": "2H", "quadrupole_coupling_size_MHz": 0.182, "highest_NQR_line_MHz": 0.138}, "H4": {"Vzz_1e21_V_per_m2": 2.79, "asymmetry": 0.03, "isotope": "2H", "quadrupole_coupling_size_MHz": 0.193, "highest_NQR_line_MHz": 0.146}, "S1": {"Vzz_1e21_V_per_m2": -26.2, "asymmetry": 0.61, "isotope": "33S", "quadrupole_coupling_size_MHz": 44.0, "highest_NQR_line_MHz": 23.3}, "S2": {"Vzz_1e21_V_per_m2": -16.9, "asymmetry": 0.71, "isotope": "33S", "quadrupole_coupling_size_MHz": 28.4, "highest_NQR_line_MHz": 15.3}, "Br1": {"Vzz_1e21_V_per_m2": 42.3, "asymmetry": 0.08, "Vzz_axis": "towards a neighbouring Sn", "isotope": "79Br", "quadrupole_coupling_size_MHz": 315, "highest_NQR_line_MHz": 158}, "Br2": {"Vzz_1e21_V_per_m2": 42.9, "asymmetry": 0.02, "Vzz_axis": "along a (towards a neighbouring Sn)", "isotope": "79Br", "quadrupole_coupling_size_MHz": 320, "highest_NQR_line_MHz": 160}}}, "ground_state": {"method": "r²SCAN+rVV10", "program": "dft", "energy_above_hull_meV_per_atom": 46, "magnetic_order": "none"}, "notes_on_the_results": {"notes": ["By Löwdin's projections, Br1's p orbital along the axis of Vzz holds 1.54 electrons, and the two across it 1.94 each on average; Br2's p orbital along the axis of Vzz holds 1.54 electrons, and the two across it 1.93 each on average. These counts move charge from anions to cations, so they compare only between sites with like neighbours, and to about 0.03 electron. In our tests such counts followed large changes of a gradient, but not always those of about 10%."]}, "run_times": {"this_property": ["r²SCAN+rVV10 single point with electric field gradients (66 atoms, 48 k-points): 19 s on 16 vCPUs (AMD EPYC).", "r²SCAN+rVV10 single point (66 atoms, 48 k-points): 39 s on 16 vCPUs (AMD EPYC).", "Together these used 15 vCPU-minutes."]}}